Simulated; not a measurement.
{"reaction": "MoO2F2 → MoOF2 + O", "what": "Loss of O from difluorodioxomolybdenum as an atom, in the gas", "about": "Each species is calculated as one uncharged molecule in vacuum, in its lowest form found, whatever its form in a real solid, liquid or vapour. Molecules are chosen to fill series, and some have never been made.", "series": ["Loss of O from MoO2Z2 as an atom, in the gas"], "method": {"program": "Our DFT code, in Gaussian basis sets, with all electrons and scalar relativity (X2C).", "structures": "Shapes, conformers and spins were searched with the learned potential OrbMol-v2. The lowest few of each spin were then relaxed in PBE0-D3(BJ), which also gave the harmonic vibrations. That used x2c-TZVPPall on C and H, and the energies' basis on other atoms.", "energies": "Single points on those structures, each with a search for lower electronic states, in x2c-TZVPPall (quadruple zeta from K on) with added diffuse functions, and with no counterpoise correction. Open shells are unrestricted, and so is a singlet where that lowers it. Each species has the spin that is lowest in ωB97M-V, which is the main method. ωB97M(2) is a double hybrid. Its second-order term can fail badly for a partly filled d shell, above all in the first row.", "CCSD(T)": "On restricted Hartree–Fock orbitals, in x2c-TZVPPall, plus MP2's change on going to x2c-QZVPPall with added diffuse functions. Hf to Hg instead have cc-pwCVTZ-PP and cc-pwCVQZ-PP, with core potentials. The valence is correlated, with any shells just under it, and the rest is frozen. It isn't extrapolated to a complete basis.", "ωB97M-V in PySCF": "A repeat in a second code, PySCF, on the same structures, in def2-TZVPPD, which has core potentials beyond Kr and otherwise no relativity.", "thermal_terms": "An ideal gas at 1 bar, of rigid rotors with PBE0-D3(BJ)'s unscaled harmonic vibrations. The entropy of modes under about 100 cm⁻¹ is damped by Grimme's formula. Only one conformer counts, so entropies and free energies of floppy molecules are rough. All the methods share these terms, and the spin–orbit shift.", "charges_and_bond_orders": "Intrinsic charges and spin populations come from our DFT code's own form of intrinsic atomic orbitals, and bond orders are Wiberg–Mayer indices in similar orbitals.", "spin_orbit_coupling": "Its shift is that of self-consistent two-component PBE0, in a triple-zeta basis with spin–orbit core potentials on heavy atoms. A light degenerate radical has its first-order lowering instead, and a free F, Cl or Br atom has its hydride's shift plus that lowering (an atom's from our DFT code's built-in PBE atom)."}, "check_against_measurements": "This reaction counts as unchecked, as the check had too few cases like it. On 30 measured transition metals' bond enthalpies (nearly all to F, Cl or methyl, and none of them to Zr or Hf), ωB97M-V is off by a mean of 18 kJ/mol (4.8%), and passes the marks that were set beforehand.", "check_of_the_search": "Of 139 random reactions that were searched again, with 2.5 times the effort and other random starts, 0 of 263 species and 2 of 32 saddles came out over 4 kJ/mol lower. The largest fall in a barrier was 41 kJ/mol (13%). The reaction enthalpies moved by a mean of 0.1 kJ/mol (0.04%). That leaves out 1 whose repeat hadn't ended.", "products_less_reactants": {"enthalpy_at_298_K_kJ_per_mol": {"ωB97M-V": 593.0, "PBE0-D3(BJ)": 600.0, "r²SCAN-D4": 652.1, "ωB97M(2)": 633.6, "CCSD(T)": 614.5, "ωB97M-V in PySCF": 596.6}, "agreement": "The 6 values agree on its sign. They span 59 kJ/mol, or 10% of ωB97M-V's.", "its_parts_kJ_per_mol": {"ωB97M-V electronic energy": 600.8, "spin–orbit shift": -1.3, "PBE0-D3(BJ) zero-point energy": -11.9, "heating to 298 K": 5.3}, "PBE0-D3(BJ)_entropy_at_298_K_J_per_mol_K": 161, "ωB97M-V_Gibbs_energy_at_1_bar_kJ_per_mol": {"298 K": 545, "500 K": 512, "700 K": 480}, "D3(BJ)_dispersion's_part_of_PBE0's_value_kJ_per_mol": 3.0}, "the_broken_bond_in_PBE0-D3(BJ)": {"ligand": "O", "distances_Å": {"Mo–O": 1.66}, "bond_order": 1.88, "relaxed_force_constant_N_per_m": 900, "ligand's_intrinsic_charge_e": -0.5, "ligand's_Bader_charge_e": -0.78, "electronic_energy_to_part_the_unrelaxed_fragments_kJ_per_mol": 669, "their_relaxation_afterwards_kJ_per_mol": {"the rest": -61, "the ligand": 0}}, "ceilings_on_the_rate": {"method": "A rough ceiling, as no path was searched: the equilibrium constant, times the rate at which the two products would rejoin if every collision of hard spheres 5 Å across did so, and at most kT/h. A barrier to rejoining, a change of spin or the need to line up makes the real rate lower, perhaps by powers of ten. It's the forward rate alone, in the high-pressure limit, so a small molecule at a reactor's pressure can be far slower, and a surface far faster. The rates aren't checked against measurements, and an error of 10 kJ/mol changes one 8-fold at 300 °C. The methods share their entropies, whose error can be tenfold too, and isn't in the spread.", "200 °C": {"log10_of_the_rate_per_s": {"ωB97M-V": -47.1, "PBE0-D3(BJ)": -47.8, "r²SCAN-D4": -53.6, "ωB97M(2)": -51.5, "CCSD(T)": -49.4}, "spread_across_methods_in_powers_of_ten": 6.5, "in_ωB97M-V": {"set_by": "the products' parting", "ΔH_kJ_per_mol": 594, "log10_of_the_prefactor_of_exp(−ΔH/RT)_per_s": 18.5}}, "300 °C": {"log10_of_the_rate_per_s": {"ωB97M-V": -35.7, "PBE0-D3(BJ)": -36.3, "r²SCAN-D4": -41.0, "ωB97M(2)": -39.4, "CCSD(T)": -37.6}, "spread_across_methods_in_powers_of_ten": 5.4, "in_ωB97M-V": {"set_by": "the products' parting", "ΔH_kJ_per_mol": 594, "log10_of_the_prefactor_of_exp(−ΔH/RT)_per_s": 18.5}}, "400 °C": {"log10_of_the_rate_per_s": {"ωB97M-V": -27.7, "PBE0-D3(BJ)": -28.2, "r²SCAN-D4": -32.2, "ωB97M(2)": -30.8, "CCSD(T)": -29.3}, "spread_across_methods_in_powers_of_ten": 4.6, "in_ωB97M-V": {"set_by": "the products' parting", "ΔH_kJ_per_mol": 594, "log10_of_the_prefactor_of_exp(−ΔH/RT)_per_s": 18.5}}}, "species": [{"species": "MoO2F2", "name": "difluorodioxomolybdenum", "formula": "F2MoO2", "spin": "singlet", "starts_relaxed": {"by the learned potential": 16, "by DFT, until clearly higher": 3}, "in_PBE0-D3(BJ)": {"bonds_to_the_centre": [{"ligand": "O", "count": 2, "distances_Å": {"Mo–O": 1.66}, "bond_order": 1.88, "relaxed_force_constant_N_per_m": 900, "ligand's_intrinsic_charge_e": -0.5}, {"ligand": "F", "count": 2, "distances_Å": {"Mo–F": 1.838}, "bond_order": 0.71, "relaxed_force_constant_N_per_m": 467, "ligand's_intrinsic_charge_e": -0.48}], "angles_degrees": {"F–Mo–F": [111], "F–Mo–O": [110], "O–Mo–O": [107]}, "centre's_charge_e": {"intrinsic": 1.96, "Bader": 2.8}, "dipole_moment_D": 0.89, "highest_filled_level_eV": -10.11, "orbital_gap_eV": 6.83, "zero_point_energy_kJ_per_mol": 29.4, "entropy_at_298_K_J_per_mol_K": 315, "strongest_harmonic_infrared_bands_[cm⁻¹,km/mol]": [[282, 18], [710, 108], [730, 172], [1050, 242], [1085, 90]], "atoms_Å": "Mo 0.000 0.000 0.000; O -0.230 -1.181 -1.144; O -1.489 0.676 0.289; F 0.653 -0.750 1.546; F 1.149 1.280 -0.649"}}, {"species": "MoOF2", "name": "difluorooxomolybdenum", "formula": "F2MoO", "spin": "triplet", "⟨S²⟩_in_ωB97M-V": 2.012, "spins_tried": ["singlet", "triplet"], "electronic_energies_of_other_low_spins_over_this_one_kJ_per_mol": {"broken-symmetry singlet (a mixture of spins, with ⟨S²⟩ = 0.84 in ωB97M-V)": {"ωB97M-V": 24.6, "PBE0-D3(BJ)": 28.0, "r²SCAN-D4": 17.6, "ωB97M(2)": 26.2}}, "starts_relaxed": {"by the learned potential": 34, "by DFT, until clearly higher": 10}, "in_PBE0-D3(BJ)": {"bonds_to_the_centre": [{"ligand": "O", "count": 1, "distances_Å": {"Mo–O": 1.648}, "bond_order": 2.07, "relaxed_force_constant_N_per_m": 909, "ligand's_intrinsic_charge_e": -0.48}, {"ligand": "F", "count": 2, "distances_Å": {"Mo–F": 1.873}, "bond_order": 0.7, "relaxed_force_constant_N_per_m": 407, "ligand's_intrinsic_charge_e": -0.54}], "angles_degrees": {"F–Mo–F": [116], "F–Mo–O": [122]}, "centre's_charge_e": {"intrinsic": 1.56, "Bader": 2.15}, "centre's_intrinsic_spin_population": 2.02, "dipole_moment_D": 0.13, "highest_filled_level_eV": -7.6, "orbital_gap_eV": 4.3, "zero_point_energy_kJ_per_mol": 17.5, "entropy_at_298_K_J_per_mol_K": 315, "strongest_harmonic_infrared_bands_[cm⁻¹,km/mol]": [[150, 24], [211, 15], [657, 91], [669, 200], [1070, 183]], "atoms_Å": "Mo 0.000 0.000 0.000; O 0.758 -0.962 -1.103; F -0.018 1.866 -0.154; F -0.896 -0.705 1.486"}}, {"species": "O", "name": "oxygen atom", "formula": "O", "smiles": "[O]", "spin": "triplet", "⟨S²⟩_in_ωB97M-V": 2.004}], "run_times": ["search over shapes, conformers and spins, with the learned potential OrbMol-v2, 2 runs (4 to 5 atoms): 19 to 29 s each on 4 vCPUs (AMD EPYC).", "PBE0-D3(BJ) relaxations and vibrations, in our DFT code, 3 runs (1 to 5 atoms): 5 to 594 s each on 4 vCPUs (AMD EPYC, Intel Xeon).", "single points in four functionals, with PBE0's charges and bond orders, in our DFT code, 4 runs (1 to 5 atoms): 4 to 64 s each on 4 vCPUs (AMD EPYC).", "PBE0 single points without and with spin–orbit coupling, in our DFT code, 3 runs (1 to 5 atoms): 5 to 22 s each on 4 vCPUs (AMD EPYC).", "CCSD(T) in a triple-zeta basis, and MP2 in a quadruple-zeta one, in our DFT code, 2 runs (4 to 5 atoms): 19 to 69 s each on 8 vCPUs (AMD EPYC).", "CCSD(T) in a triple-zeta basis, and MP2 in a quadruple-zeta one, in our DFT code (1 atoms): 4 s on 4 vCPUs (AMD EPYC).", "PBE0-D3(BJ) single points of the two unrelaxed fragments, in our DFT code (4 atoms): 7 s on 4 vCPUs (AMD EPYC)."]}